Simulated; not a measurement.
{"formula": "Be2B", "space_group": "Fm-3m", "property": "relaxed structure and ground state", "method": {"name": "vdW-DF2", "program": "VASP 6.6.1", "in_general": "The crystal is relaxed with density functional theory in VASP, a plane-wave PAW code, using vdW-DF2, a nonlocal van der Waals functional, with spin. DFT starts from a learned potential's guess (PET-MAD or PET-OMat) where that lies near the starting structure, and from the starting structure too where the guess goes far. A few collinear magnetic orders are tried wherever a moment survives, and the relaxation keeps the starting symmetry unless such an order lowers it. All this is at 0 K, for perfectly ordered crystals, without zero-point energy, spin–orbit coupling or a Hubbard U. VASP gives the energies, forces and stresses, and our own optimiser moves the atoms and the cell, with the stress corrected for the finite cutoff."}, "structure": {"cell": {"a": 4.576}, "sites": [["Be", "8c", 0.25, 0.25, 0.25], ["B", "4a", 0, 0, 0]], "relaxed_in": "vdW-DF2", "starting_structure": "a measured one from the Crystallography Open Database", "before_relaxation": {"space_group": "Fm-3m", "cell": {"a": 4.67}, "sites": [["Be", "8c", 0.25, 0.25, 0.25], ["B", "4a", 0, 0, 0]]}}, "values": {"volume_Å3_per_atom": 7.98, "density_g_per_cm3": 2.0, "formation_energy_eV_per_atom": 0.002, "band_gap_eV": 0.0, "magnetic_order": "none"}, "measured": ["Measured at an unlisted temperature: a = 4.670 Å (Wyckoff, Crystal Structures, volume 1, 1963; COD 9009052). The relaxed volume is 5.9% smaller."], "notes_on_the_results": {"notes": ["Relaxed Be₂B: space group Fm-3m, 3 atoms in the primitive cell, 7.98 Å³ per atom, 2.00 g/cm³", "Neighbours: Be has 4 B at 1.98 Å and 6 Be at 2.29 Å [BeB₄ tetrahedron]. B has 8 Be at 1.98 Å [BBe₈ cube].", "Formation energy: 0.002 eV per atom, from hcp Be (space group P6_3/mmc) and α-rhombohedral B (space group R-3m).", "Magnetism: no moments survive from a start with parallel spins.", "Band gap (vdW-DF2): none, so it is a metal. The density of states at the Fermi level, averaged over about 0.1 eV, is 0.26 per eV per atom."]}, "run_times": {"this_calculation": ["VASP, vdW-DF2 single point (3 atoms, 6×6×6 k-mesh, spin-polarised, light settings): 7 s on 16 vCPUs (Intel Xeon).", "The learned potential PET-OMat, finite-difference Hessian to precondition DFT's relaxation, 2 runs (3 atoms): 11 s each on 4 vCPUs (AMD EPYC).", "VASP, vdW-DF2 relaxation, 2 runs (3 atoms): 22 s (9×9×9 k-mesh, 4 steps) and 31 s (17×17×17 k-mesh, 3 steps) on 16 vCPUs (Intel Xeon).", "VASP, vdW-DF2 single point with band energies (3 atoms, 12×12×12 k-mesh, bands at 145 k-points): 13 s on 16 vCPUs (AMD EPYC).", "Together these used 21 vCPU-minutes."]}}